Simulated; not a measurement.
{"material": "amorphous SiO₂/largely crystalline HfO₂ with an oxide layer of Ac, at 3.6×10¹⁴ cations/cm²", "family": "thinner and thicker dipole layers between amorphous silica and largely crystalline hafnia", "design": {"dopant": "Ac", "codopant": null, "share": 50, "cations": 4}, "added_cations_1e14_per_cm2": {"Ac": 3.63}, "method": "Learned potentials made this structure. NEP89 quenched the two films, and PET-MAD relaxed them, and then, with every mass set to 25 u, melted the middle of the stack at 5000 K, held it at 3200 K for 4.5 ps, cooled it to 1400 K in 9 ps and then to 100 K, and relaxed it. r²SCAN at 500 eV (PAW, Γ point, dipole correction) then relaxed it for up to 12 steps, towards 0.12 eV/Å. Atoms tagged 0 stayed where the potentials put them, and those tagged 2 moved as one body. The undoped stacks' and crystalline oxides' values were calculated beforehand in the DFT code, with the same PAW files. A threshold shift is the vacuum step of a blank, which is the same stack with a layer of HfO₂, less this stack's. The blank's layer has as many cations as this one. What HSE06 adds to the blank is taken from a blank with eight. No cell was tested for whether bonds still join the silica to the hafnia.", "check_against_measurements": "At this dose the method failed its check. With La, Al and Y, mean shifts from the blank were 0.165 V off, where predicting no shift gives 0.166, though the three came out in the measured order. From the stack with no layer, which wasn't the check's zero, they were 0.05 V off. The measured values were interpolated or scaled from other doses, and the other elements and quantities are unchecked at this one. No measured shift was compared for Ac.", "limits": "There is no silicon channel, gate metal or fixed charge, and the layer was put at the interface by hand. The potentials have no explicit long-range electrostatics. PET-MAD's energies favour large dipoles more than r²SCAN's do, so it probably exaggerates differences between layers. The slab's free faces can set its gap. The melt's height is fixed by an assumed volume for each oxide, which the added thickness mostly repeats.", "note": "This is one small glass. Its step scatters from glass to glass by 0.6 to 1.2 V, depending on the layer, so only the mean of many is a prediction. A state's shares are as the DFT code divides it among the atoms, and another division would give other shares.", "zero_of_the_shifts": "The blank only adds HfO₂ to HfO₂, which should shift nothing, yet its vacuum step lies 0.21 ± 0.05 V from that of the stack with no layer, for an unknown cause. So the zero of these shifts is unsure by about that much, and those from the blank were mostly more negative than the measured ones.", "threshold_shift_of_all_cells_V": {"mean": -0.321, "standard_error": 0.074, "cells": 128, "mean_from_the_stack_with_no_layer": -0.108}, "r2SCAN": {"vacuum_step_hafnia_less_silica_eV": -0.575, "slab_gap_eV": 4.281, "highest_filled_state_shares": {"O": 0.94, "Si": 0.0, "Hf": 0.05, "Ac": 0.01}, "lowest_empty_state_shares": {"O": 0.45, "Si": 0.01, "Hf": 0.5, "Ac": 0.04}, "threshold_shift_V": -0.674, "largest_force_left_eV_per_angstrom": 0.049, "dopants": {"Ac": {"effective_coordination_number": 5.87, "oxygen_bond_angstrom": 2.551, "share_of_its_oxygens_on_Si": 0.6, "share_of_its_oxygens_on_Hf": 0.55}}, "Si_O_Si_bridges": 44, "oxygens_on_one_Si": 9, "O_O_bonds": 0}, "structure_from_the_learned_potentials": {"cell_angstrom": [10.5, 10.5, 28.0], "elements": "O O O O O O O O O O Si O O Si O Si O Si Si Si O O Si O Si Si O O O O O O O O O Si Si Si Si O O O O Si Si Si Si O O O O O O Si O Si Si Si O Si Si O O O Si O O O O O O O Hf O O Hf O O O Hf Hf O Hf O Hf Hf Hf Hf O Hf O O Hf O O O Hf Hf Hf O O O O O O O O O O O O Hf Hf O Hf Hf O O O Hf O O Hf O O O O O Hf O O O O O O Hf O O Hf O O O O Hf Ac O O Ac O Ac O O O Ac", "tags": "0000001010011001100101110011100000010111111100110101001010111010101111111112112222111122112121221122222111122212112212111111212121221221221122221111111111", "positions_angstrom": [[5.554, 1.892, 6.101], [6.562, 4.452, 5.592], [10.26, 9.547, 7.538], [0.335, 1.472, 8.657], [4.855, 10.169, 7.465], [3.696, 0.195, 5.124], [8.46, 2.062, 11.449], [0.95, 10.071, 5.211], [9.455, 8.86, 14.151], [6.982, 8.707, 7.566], [5.445, 3.518, 6.395], [6.86, 1.755, 17.216], [4.51, 0.877, 11.244], [2.313, 3.588, 6.028], [0.058, 5.784, 7.804], [3.406, 7.625, 9.455], [1.741, 5.254, 12.152], [0.138, 5.9, 6.189], [1.889, 1.726, 8.26], [7.068, 1.104, 15.735], [4.656, 7.613, 8.37], [2.051, 7.275, 8.636], [0.149, 7.947, 13.693], [8.012, 3.818, 9.57], [2.177, 0.62, 5.585], [10.296, 10.442, 8.867], [7.06, 4.205, 12.026], [2.032, 0.567, 11.848], [7.482, 10.188, 11.996], [8.821, 9.131, 5.508], [3.919, 3.954, 5.937], [5.776, 3.847, 7.985], [0.394, 7.495, 5.839], [2.238, 0.575, 7.193], [6.264, 9.827, 5.325], [4.739, 9.774, 10.972], [7.304, 8.705, 5.953], [3.055, 1.561, 11.074], [1.064, 6.046, 9.037], [10.094, 6.597, 12.932], [8.872, 0.103, 9.654], [0.179, 6.426, 10.351], [3.422, 6.556, 10.706], [2.931, 4.877, 10.939], [7.601, 5.665, 6.035], [6.919, 4.729, 8.789], [8.602, 0.468, 11.228], [4.867, 9.003, 12.356], [7.612, 5.646, 7.657], [6.291, 5.665, 10.004], [9.173, 5.46, 5.588], [10.034, 0.193, 12.04], [2.057, 3.175, 7.576], [10.387, 9.056, 5.995], [0.753, 9.67, 9.955], [5.102, 0.3, 5.981], [5.915, 5.303, 11.565], [5.566, 8.991, 8.331], [2.021, 4.795, 9.574], [0.896, 9.972, 11.531], [8.314, 3.61, 11.155], [7.103, 7.134, 5.498], [4.461, 4.537, 11.475], [1.957, 2.213, 5.162], [0.128, 5.639, 11.766], [1.336, 4.87, 5.678], [3.416, 9.078, 10.205], [5.854, 6.332, 12.816], [2.643, 3.08, 11.556], [1.132, 8.666, 12.488], [2.87, 1.608, 9.492], [5.874, 9.516, 9.832], [3.619, 0.399, 15.503], [3.335, 1.832, 14.109], [3.255, 1.699, 16.908], [1.35, 7.268, 21.343], [5.675, 0.579, 15.105], [1.382, 1.811, 19.25], [8.35, 5.902, 22.819], [10.1, 4.603, 22.448], [4.852, 2.018, 21.346], [4.852, 5.899, 22.815], [9.955, 6.023, 18.669], [8.399, 1.878, 19.252], [2.417, 3.459, 13.657], [8.189, 8.506, 17.279], [6.598, 9.851, 22.445], [6.603, 4.606, 22.446], [3.565, 4.928, 14.395], [6.722, 0.52, 18.808], [6.599, 8.379, 21.053], [0.656, 3.096, 14.226], [1.349, 2.017, 21.347], [1.377, 6.567, 19.174], [1.349, 8.708, 22.868], [8.348, 0.65, 22.823], [4.924, 8.025, 16.949], [10.221, 0.668, 18.75], [10.098, 9.853, 22.446], [3.101, 3.128, 21.062], [10.1, 3.129, 21.06], [8.347, 8.708, 22.865], [4.854, 3.459, 22.872], [2.912, 7.164, 17.099], [10.116, 7.713, 17.221], [4.847, 7.163, 19.161], [8.305, 4.581, 19.192], [4.847, 0.649, 22.818], [10.1, 8.378, 21.056], [3.1, 8.38, 21.056], [1.697, 10.1, 15.418], [8.35, 7.267, 21.341], [3.374, 5.895, 18.713], [9.905, 1.694, 17.07], [4.849, 7.267, 21.341], [3.101, 4.603, 22.448], [1.18, 9.874, 18.269], [1.351, 5.898, 22.816], [6.25, 9.291, 17.912], [6.452, 5.437, 18.698], [6.867, 7.611, 16.024], [10.177, 4.562, 17.433], [1.506, 8.529, 16.749], [7.168, 4.457, 16.973], [8.351, 3.46, 22.873], [8.602, 9.917, 18.65], [10.097, 5.85, 20.86], [7.838, 2.255, 14.91], [8.35, 2.016, 21.348], [4.876, 1.31, 19.21], [1.35, 3.456, 22.876], [3.093, 0.601, 20.861], [8.091, 7.094, 18.836], [3.1, 5.852, 20.862], [10.096, 0.6, 20.863], [3.02, 0.727, 18.61], [4.85, 8.707, 22.869], [6.597, 0.601, 20.862], [8.645, 3.287, 17.677], [3.581, 9.656, 17.352], [1.347, 0.648, 22.82], [6.602, 5.851, 20.858], [6.603, 3.13, 21.059], [3.099, 9.854, 22.446], [5.835, 4.585, 15.107], [8.015, 10.247, 15.842], [4.751, 4.472, 19.041], [10.153, 1.066, 14.737], [5.075, 5.952, 16.964], [3.366, 7.297, 13.406], [9.688, 4.351, 11.608], [1.247, 7.53, 14.802], [4.419, 8.63, 15.08], [6.881, 8.868, 13.819]]}, "structure_after_r2SCAN": {"cell_angstrom": [10.5, 10.5, 28.0], "elements": "O O O O O O O O O O Si O O Si O Si O Si Si Si O O Si O Si Si O O O O O O O O O Si Si Si Si O O O O Si Si Si Si O O O O O O Si O Si Si Si O Si Si O O O Si O O O O O O O Hf O O Hf O O O Hf Hf O Hf O Hf Hf Hf Hf O Hf O O Hf O O O Hf Hf Hf O O O O O O O O O O O O Hf Hf O Hf Hf O O O Hf O O Hf O O O O O Hf O O O O O O Hf O O Hf O O O O Hf Ac O O Ac O Ac O O O Ac", "tags": "0000001010011001100101110011100000010111111100110101001010111010101111111112112222111122112121221122222111122212112212111111212121221221221122221111111111", "positions_angstrom": [[5.554, 1.892, 6.101], [6.562, 4.452, 5.592], [10.26, 9.547, 7.538], [0.335, 1.472, 8.657], [4.855, 10.169, 7.465], [3.696, 0.195, 5.124], [8.497, 2.035, 11.389], [0.95, 10.071, 5.211], [9.516, 8.806, 14.162], [6.982, 8.707, 7.566], [5.445, 3.518, 6.395], [7.011, 1.862, 17.083], [4.498, 0.837, 11.238], [2.313, 3.588, 6.028], [0.058, 5.784, 7.804], [3.407, 7.605, 9.454], [1.791, 5.216, 12.154], [0.138, 5.9, 6.189], [1.889, 1.726, 8.26], [7.203, 1.179, 15.61], [4.656, 7.613, 8.37], [2.056, 7.242, 8.631], [0.201, 7.886, 13.69], [8.03, 3.819, 9.542], [2.177, 0.62, 5.585], [10.296, 10.442, 8.867], [7.088, 4.173, 11.988], [1.988, 0.536, 11.804], [7.416, 10.201, 11.907], [8.821, 9.131, 5.508], [3.919, 3.954, 5.937], [5.776, 3.847, 7.985], [0.394, 7.495, 5.839], [2.238, 0.575, 7.193], [6.264, 9.827, 5.325], [4.736, 9.74, 10.964], [7.304, 8.705, 5.953], [3.048, 1.522, 11.071], [1.072, 6.017, 9.046], [10.129, 6.518, 12.958], [8.856, 0.086, 9.605], [0.198, 6.374, 10.37], [3.444, 6.519, 10.686], [2.951, 4.841, 10.92], [7.601, 5.665, 6.035], [6.919, 4.729, 8.789], [8.584, 0.439, 11.18], [4.86, 8.94, 12.325], [7.612, 5.646, 7.657], [6.303, 5.668, 9.988], [9.173, 5.46, 5.588], [9.998, 0.098, 11.996], [2.057, 3.175, 7.576], [10.387, 9.056, 5.995], [0.748, 9.63, 9.92], [5.102, 0.3, 5.981], [5.941, 5.274, 11.538], [5.566, 8.991, 8.331], [2.028, 4.76, 9.563], [0.882, 9.905, 11.501], [8.348, 3.581, 11.122], [7.103, 7.134, 5.498], [4.493, 4.502, 11.431], [1.957, 2.213, 5.162], [0.174, 5.576, 11.785], [1.336, 4.87, 5.678], [3.408, 9.062, 10.185], [5.919, 6.298, 12.788], [2.671, 3.049, 11.535], [1.14, 8.596, 12.444], [2.877, 1.585, 9.48], [5.872, 9.508, 9.822], [3.752, 0.356, 15.396], [3.358, 1.706, 13.97], [3.398, 1.697, 16.779], [1.519, 7.381, 21.224], [5.804, 0.619, 15.018], [1.548, 1.895, 19.131], [8.518, 6.015, 22.7], [10.269, 4.716, 22.328], [5.021, 2.132, 21.227], [5.021, 6.012, 22.696], [10.132, 6.133, 18.564], [8.561, 1.98, 19.137], [2.548, 3.426, 13.649], [8.339, 8.6, 17.178], [6.767, 9.964, 22.326], [6.772, 4.719, 22.327], [3.756, 4.848, 14.361], [6.883, 0.634, 18.682], [6.767, 8.492, 20.934], [0.782, 3.152, 14.21], [1.518, 2.13, 21.228], [1.55, 6.714, 19.052], [1.518, 8.821, 22.749], [8.517, 0.763, 22.703], [5.092, 8.063, 16.906], [10.385, 0.752, 18.639], [10.267, 9.966, 22.327], [3.27, 3.241, 20.942], [10.269, 3.242, 20.94], [8.516, 8.821, 22.746], [5.022, 3.572, 22.753], [3.096, 7.162, 16.971], [10.25, 7.783, 17.148], [4.99, 7.261, 19.058], [8.506, 4.662, 19.118], [5.015, 0.762, 22.698], [10.269, 8.492, 20.937], [3.269, 8.493, 20.936], [1.83, 10.05, 15.353], [8.518, 7.38, 21.221], [3.568, 5.933, 18.597], [10.061, 1.773, 16.962], [5.018, 7.38, 21.222], [3.27, 4.716, 22.329], [1.308, 9.934, 18.182], [1.52, 6.011, 22.697], [6.401, 9.397, 17.818], [6.652, 5.52, 18.6], [7.006, 7.662, 15.979], [10.408, 4.655, 17.369], [1.665, 8.53, 16.714], [7.432, 4.586, 16.867], [8.52, 3.573, 22.753], [8.759, 10.013, 18.538], [10.266, 5.963, 20.741], [7.936, 2.322, 14.745], [8.519, 2.129, 21.228], [5.032, 1.393, 19.086], [1.518, 3.57, 22.756], [3.261, 0.714, 20.742], [8.243, 7.188, 18.752], [3.269, 5.965, 20.742], [10.264, 0.714, 20.743], [3.177, 0.779, 18.497], [5.018, 8.82, 22.75], [6.766, 0.714, 20.742], [8.865, 3.398, 17.588], [3.701, 9.656, 17.316], [1.516, 0.761, 22.701], [6.77, 5.964, 20.739], [6.772, 3.243, 20.939], [3.267, 9.967, 22.327], [6.11, 4.572, 14.984], [8.158, 10.335, 15.742], [4.964, 4.554, 19.012], [10.3, 1.06, 14.637], [5.274, 5.985, 16.934], [3.447, 7.208, 13.438], [9.73, 4.291, 11.597], [1.32, 7.481, 14.779], [4.552, 8.687, 15.035], [6.922, 8.882, 13.778]]}, "run_times": ["melt and quench of 2 cells with the learned potential PET-MAD, 64 runs (154 atoms): 1,925 to 4,629 s each on 4 vCPUs (AMD EPYC, Intel Xeon).", "r²SCAN relaxation, 128 runs (154 atoms): 229 to 1,231 s each on 16 vCPUs (AMD EPYC, Intel Xeon).", "HSE06 single point, 4 runs (154 atoms): 626 to 1,275 s each on 16 vCPUs (AMD EPYC)."]}